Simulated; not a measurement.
{"formula": "Cu5Si2S7", "space_group": "C2", "property": "electric field gradients and quadrupole couplings", "method": {"name": "r²SCAN", "program": "dft", "known_error": "In our tests on 74 crystals, 83 quadrupole couplings of various elements lay typically 10% from the measured ones, and within 25% four times in five, though small ones can be far off."}, "notes": ["The gradients are for atoms at rest. Vzz is the tensor's principal value of largest size. A coupling is the size of eQVzz/h, for the isotope's tabulated quadrupole moment Q (Stone, IAEA, INDC(NDS)-0833, 2021). A site's number counts its element's sites in the structure's order."], "caution": "Some of these results are doubtful; see the notes after them.", "structure": {"cell": {"a": 11.506, "b": 5.28, "c": 8.123, "beta": 98.62}, "sites": [["Cu", "2a", 0, 0, 0], ["Cu", "4c", 0.1418, 0.9829, 0.4337], ["Cu", "4c", 0.2106, 0.4922, 0.1409], ["Si", "4c", 0.0736, 0.506, 0.7175], ["S", "2b", 0, 0.2643, 0.5], ["S", "4c", 0.0652, 0.7351, 0.2176], ["S", "4c", 0.1408, 0.2534, 0.9141], ["S", "4c", 0.2133, 0.7262, 0.6483]], "relaxed_in": "r²SCAN", "starting_structure": "a guess, made by putting other elements into another crystal's structure, and relaxing or resizing it with learned potentials"}, "values": {"sites": {"Cu1": {"Vzz_1e21_V_per_m2": 1.54, "asymmetry": 0.05, "Vzz_axis": "at 54° to its shortest bond (to S)", "isotope": "63Cu", "quadrupole_coupling_size_MHz": 8.2, "highest_NQR_line_MHz": 4.1}, "Cu2": {"Vzz_1e21_V_per_m2": -0.68, "asymmetry": 0.31, "Vzz_axis": "at 55° to its shortest bond (to S)", "isotope": "63Cu", "quadrupole_coupling_size_MHz": 3.64, "highest_NQR_line_MHz": 1.85}, "Cu3": {"Vzz_1e21_V_per_m2": -1.35, "asymmetry": 0.38, "Vzz_axis": "at 53° to its shortest bond (to S)", "isotope": "63Cu", "quadrupole_coupling_size_MHz": 7.16, "highest_NQR_line_MHz": 3.66}, "Si": {"Vzz_1e21_V_per_m2": 2.63, "asymmetry": 0.11}, "S1": {"Vzz_1e21_V_per_m2": -10.5, "asymmetry": 0.79, "isotope": "33S", "quadrupole_coupling_size_MHz": 17.6, "highest_NQR_line_MHz": 9.66}, "S2": {"Vzz_1e21_V_per_m2": 9.46, "asymmetry": 0.1, "isotope": "33S", "quadrupole_coupling_size_MHz": 15.9, "highest_NQR_line_MHz": 7.95}, "S3": {"Vzz_1e21_V_per_m2": 10.0, "asymmetry": 0.09, "isotope": "33S", "quadrupole_coupling_size_MHz": 16.8, "highest_NQR_line_MHz": 8.41}, "S4": {"Vzz_1e21_V_per_m2": 9.52, "asymmetry": 0.16, "isotope": "33S", "quadrupole_coupling_size_MHz": 16.0, "highest_NQR_line_MHz": 8.02}}}, "ground_state": {"method": "r²SCAN", "program": "dft", "energy_above_hull_meV_per_atom": 0, "magnetic_order": "none"}, "notes_on_the_results": {"notes": ["By Löwdin's projections, Cu1's d orbitals hold 9.74 electrons, and dxy + dx²−y² − (dxz + dyz)/2 − dz² is −0.05, with z along the axis of Vzz; Cu2's d orbitals hold 9.77 electrons, and dxy + dx²−y² − (dxz + dyz)/2 − dz² is 0.00, with z along the axis of Vzz; Cu3's d orbitals hold 9.75 electrons, and dxy + dx²−y² − (dxz + dyz)/2 − dz² is −0.01, with z along the axis of Vzz. These counts move charge from anions to cations, so they compare only between sites with like neighbours, and to about 0.03 electron. A positive imbalance makes Vzz more positive, but uneven p orbitals, which aren't counted, often outweigh it.", "At Si, S1, S2, S3 and S4, a coarser mesh of k-points may change the gradient by up to a quarter, or by 0.04 × 10²¹ V/m² where it is small."]}, "run_times": {"this_property": ["r²SCAN single point with electric field gradients, 2 runs (14 atoms): 25 s (400 k-points) and 53 s (784 k-points) on 16 vCPUs (AMD EPYC).", "r²SCAN single point (14 atoms, 400 k-points): 33 s on 16 vCPUs (AMD EPYC).", "Together these used 30 vCPU-minutes."]}}